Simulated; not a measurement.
{"formula": "GeSi15", "space_group": "P-1", "property": "elastic stiffness", "method": {"name": "r²SCAN, from the stresses under strains of about 1% with the atoms relaxed, at 0 K", "program": "dft", "known_error": "In our tests of r²SCAN on semiconductors and insulators without moments, the bulk modulus was typically 6% from the measured one (167 crystals), and the shear modulus 4%, mostly too high (57)."}, "notes": ["The constants are the independent ones, in Voigt's notation, with x along a and y in the plane of a and b.", "The first three moduli are a polycrystal's, as Hill's means of Reuss's and Voigt's bounds, and they give the sound speeds and the Debye temperature. The hydrostatic bulk modulus is a single crystal's, in the limit of zero pressure. The minimum conductivity is Cahill's estimate of what vibrations alone would carry in the same solid fully disordered, at high temperature, and isn't the crystal's.", "An elastically stable crystal can still have unstable vibrations."], "structure": {"cell": {"a": 8.628, "b": 9.451, "c": 9.451, "alpha": 70.53, "beta": 68.59, "gamma": 68.58}, "sites": [["Ge", "2i", 0.1288, 0.4033, 0.0324], ["Si", "2i", 0.1255, 0.1518, 0.0313], ["Si", "2i", 0.1255, 0.4058, 0.2857], ["Si", "2i", 0.1242, 0.657, 0.2814], ["Si", "2i", 0.1247, 0.9062, 0.5314], ["Si", "2i", 0.1262, 0.1561, 0.7804], ["Si", "2i", 0.1254, 0.6566, 0.5306], ["Si", "2i", 0.1254, 0.9069, 0.7806], ["Si", "2i", 0.3741, 0.7181, 0.094], ["Si", "2i", 0.3739, 0.9688, 0.3436], ["Si", "2i", 0.3753, 0.4688, 0.5934], ["Si", "2i", 0.3755, 0.7197, 0.8431], ["Si", "2i", 0.3754, 0.2176, 0.3454], ["Si", "2i", 0.3764, 0.2183, 0.5944], ["Si", "2i", 0.3756, 0.9673, 0.0938], ["Si", "2i", 0.3791, 0.47, 0.841]], "relaxed_in": "r²SCAN", "starting_structure": "a calculated one from the Open Quantum Materials Database"}, "values": {"bulk_modulus_GPa": 95.4, "shear_modulus_GPa": 67.9, "young_modulus_GPa": 165, "poisson_ratio": 0.21, "elastically_stable": true, "elastic_constants_GPa": {"C11": 176, "C12": 54.2, "C13": 56.5, "C22": 196, "C23": 36.1, "C33": 194, "C44": 56.4, "C55": 76.8, "C66": 74.5, "C14": -4.9, "C15": -8.4, "C16": -10.6, "C24": -3.3, "C25": 5.2, "C26": 6.6, "C34": 8.2, "C35": 3.2, "C36": 4.1, "C45": 4.1, "C46": 5.2, "C56": -5.0}, "density_g_per_cm3": 2.52, "hydrostatic_bulk_modulus_GPa": 95.4, "bulk_modulus_bounds_GPa": [95.4, 95.4], "shear_modulus_bounds_GPa": [66.5, 69.4], "universal_anisotropy_index": 0.22, "bulk_over_shear_modulus": 1.4, "young_moduli_along_x_y_z_GPa": [145, 175, 171], "linear_compressibilities_along_x_y_z_per_TPa": [3.49, 3.49, 3.49], "longitudinal_sound_speed_km_per_s": 8.58, "transverse_sound_speed_km_per_s": 5.19, "mean_sound_speed_km_per_s": 5.74, "debye_temperature_K": 626, "minimum_lattice_thermal_conductivity_W_per_m_K": 1.4}, "ground_state": {"method": "r²SCAN", "program": "dft", "energy_above_hull_meV_per_atom": 2, "magnetic_order": "none"}, "notes_on_the_results": {"notes": ["The remaining notes are on the crystal's structure and ground state.", "At its size, the gap in r²SCAN is typically 20 to 40% too narrow, by our tests, and can be under half the real one."]}, "run_times": {"this_property": ["r²SCAN relaxation in a fixed cell for the elastic constants, 12 runs (32 atoms, 80 k-points): from 43 s (3 steps) to 67 s (4 steps) on 16 vCPUs (AMD EPYC), summing to 10 min."]}}